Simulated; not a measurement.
{"formula": "Ba3MgTa2O9", "space_group": "P-3m1", "property": "relaxed structure and ground state", "method": {"name": "PBE0", "program": "dft", "in_general": "The crystal is relaxed with density functional theory in a plane-wave PAW code, using PBE0, a hybrid functional with a quarter of exact exchange, with spin. DFT starts from a learned potential's guess (PET-MAD or PET-OMat) where that lies near the starting structure, and from the starting structure too where the guess goes far. A few collinear magnetic orders are tried wherever a moment survives, and the relaxation keeps the starting symmetry unless such an order lowers it. All this is at 0 K, for perfectly ordered crystals, without zero-point energy, spin–orbit coupling, a Hubbard U or long-range dispersion forces. Here r²SCAN relaxes each crystal first and searches its magnetic orders. PBE0 then relaxes it again on a coarser k-mesh, and its energy is corrected to the usual mesh by the change that r²SCAN shows between the two. In HSE06, where we tested it, that leaves an error of about 2 meV per atom in an insulator, and up to 20 in a metal. Where both functionals give a crystal no moments and a gap of over 0.15 eV, and r²SCAN shows that the coarser mesh displaces its structure, that is corrected in the same way."}, "structure": {"cell": {"a": 5.773, "c": 7.095}, "sites": [["Ba", "1a", 0, 0, 0], ["Ba", "2d", "1/3", "2/3", 0.3365], ["Mg", "1b", 0, 0, 0.5], ["Ta", "2d", "1/3", "2/3", 0.8232], ["O", "3e", 0.5, 0, 0], ["O", "6i", 0.1722, 0.8278, 0.6757]], "relaxed_in": "PBE0", "starting_structure": "a measured one from the Crystallography Open Database", "before_relaxation": {"space_group": "P-3m1", "cell": {"a": 5.774, "c": 7.094}, "sites": [["Ba", "1a", 0, 0, 0], ["Ba", "2d", "1/3", "2/3", 0.335], ["Mg", "1b", 0, 0, 0.5], ["Ta", "2d", "1/3", "2/3", 0.8224], ["O", "3e", 0.5, 0, 0], ["O", "6i", 0.1708, 0.8292, 0.6748]]}}, "values": {"volume_Å3_per_atom": 13.65, "density_g_per_cm3": 7.64, "formation_energy_eV_per_atom": -3.145, "band_gap_eV": 5.69, "least_direct_gap_eV": 5.86, "magnetic_order": "none"}, "measured": ["Measured at an unlisted temperature: a = 5.774 Å and c = 7.094 Å (Lufaso, Chemistry of Materials, 2004; COD 4000400). The relaxed volume is the same. In the measured cell, the relaxed fractional coordinates put every atom within 0.02 Å of its measured place."], "notes_on_the_results": {"notes": ["Relaxed Ba₃MgTa₂O₉: space group P-3m1, 15 atoms in the primitive cell, 13.65 Å³ per atom, 7.64 g/cm³", "Neighbours: Ba1 has 12 O (6 at 2.87 and 6 at 2.89 Å) [BaO₁₂ cuboctahedron]. Ba2 has 12 O (6 at 2.89, 3 at 2.90 and 3 at 2.91 Å) [BaO₁₂ cuboctahedron]. Mg has 6 O at 2.13 Å [MgO₆ octahedron]. Ta has 6 O (3 at 1.92 and 3 at 2.09 Å) [TaO₆ octahedron]. O1 has 2 Ta at 2.09 Å (180° apart) and 4 Ba (2 at 2.89 and 2 at 2.91 Å). O2 has 1 Ta at 1.92 Å, 1 Mg at 2.13 Å and 4 Ba (1 at 2.87, 2 at 2.89 and 1 at 2.90 Å). The shortest Ba–Ta distance is 3.45 Å and Ba–Mg 3.53 Å.", "Formation energy: −3.145 eV per atom, from bcc Ba (space group Im-3m), hcp Mg (space group P6_3/mmc), bcc Ta (space group Im-3m) and O₂ molecules.", "Magnetism: no moments.", "r²SCAN had relaxed the crystal to 13.70 Å³ per atom.", "Band gap (PBE0): 5.69 eV, indirect, from A to Γ. The least direct gap is 5.86 eV, at Γ. On this structure r²SCAN's gap is 3.93 eV, and its least direct gap is 4.11 eV."]}, "run_times": {"this_calculation": ["r²SCAN single point, 4 runs (15 atoms): from 4 s (18 k-points) to 17 s (4×4×4 k-mesh, spin-polarised) on 4 vCPUs, summing to 47 s.", "r²SCAN relaxation (15 atoms, 4×4×4 k-mesh, 5 steps): 17 s on 4 vCPUs (AMD EPYC).", "PBE0 relaxation (15 atoms, 18 k-points, 7 steps): 70 s on 16 vCPUs (AMD EPYC).", "r²SCAN single point with band energies, 2 runs (15 atoms, 4×4×4 k-mesh): 5 s (bands at 7 k-points) and 15 s (bands at 39 k-points) on 4 vCPUs (AMD EPYC).", "PBE0 single point with band energies (15 atoms, 36 k-points, bands at 1 k-point): 16 s on 16 vCPUs (AMD EPYC).", "Together these used 29 vCPU-minutes."]}}